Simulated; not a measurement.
{"formula": "SrZn2N2", "space_group": "P-3m1", "property": "surface energy and band edges", "of": {"face": "(1 0 -1 0)", "termination": "half a plane of Sr, with ZnN at 1.02 Å beneath it as cut"}, "method": {"name": "r²SCAN on a slab, with HSE06 for the band edges that are marked so", "program": "dft", "known_error": "In our tests on ten faces, ionisation energies were on average 0.4 eV off in HSE06 and 0.8 in r²SCAN, and up to 1.1 and 1.7 too low (MgO), and seven faces' affinities 0.3 and 0.4 eV off on average, and up to 0.9 and 1.2; the surface energy is untested."}, "notes": ["The band edges are the crystal's own, and leave out the face's states in the gap.", "The cut leaves half of one plane on each side, and a face that ends in a whole plane can have very different values.", "The cut breaks 13.7 Sr–N (2.67 Å) and 9.1 Zn–N (2.12 Å) bonds per nm², for the two new faces together.", "The slab is bare and stoichiometric. A learned potential (PET-OMat) chose its cut and starting positions, from which r²SCAN relaxed it, with its middle held. A reconstruction may have been missed."], "caution": "Some of these results are doubtful; see the notes after them.", "values": {"surface_energy_J_per_m2": 0.95, "ionisation_energy_eV": 1.61, "electron_affinity_eV": 0.67, "ionisation_energy_hse06_eV": 1.86, "electron_affinity_hse06_eV": 0.21, "gap_at_face_eV": 0.45, "empty_surface_states_below_conduction_bottom_eV": 0.49, "tensile_surface_stress_averaged_over_directions_N_per_m": 1.5, "outer_atoms_move_out_from_slab_middle_A": {"Sr": 0.11}}, "structure": {"cell": {"a": 3.528, "c": 6.224}, "sites": [["Sr", "1a", 0, 0, 0], ["Zn", "2d", "1/3", "2/3", 0.3714], ["N", "2d", "1/3", "2/3", 0.7232]], "relaxed_in": "r²SCAN", "starting_structure": "a calculated one from the Materials Project", "slab": {"atoms": 70, "thickness_A": 21.4, "surface_cell": {"a": 7.06, "b": 7.15, "gamma": 60.5}}}, "ground_state": {"method": "r²SCAN", "program": "dft", "energy_above_hull_meV_per_atom": 0, "magnetic_order": "none"}, "notes_on_the_results": {"notes": ["The ionisation energy lies outside the usual range, so it may be wrong.", "Relaxing moves Zn atoms by up to 1.3 Å, so the values are of a face that has rearranged, and may no longer end as it was cut.", "The lowest of the face's empty states lies only 1.16 eV under the vacuum level, and so may reach well outside the face.", "The remaining notes are on the crystal's structure and ground state.", "Learned potentials relaxed some other structures of this formula and put them higher, and DFT didn't calculate them, so one may still be lower.", "At its size, the gap in r²SCAN is typically 20 to 40% too narrow, by our tests, and can be under half the real one."]}, "run_times": {"this_property": ["The learned potential PET-OMat, first guess at the structure, which DFT may not use (5 atoms): 12 s on 4 vCPUs (Intel Xeon).", "The learned potential PET-OMat, screening and relaxations of candidate slabs, 3 runs (at most 128 atoms): from 21 s (1 face) to 3.4 min (12 faces) on 16 vCPUs (AMD EPYC), summing to 4.8 min.", "r²SCAN relaxation in a fixed cell, 2 runs (cell with vacuum): 11 s (15 atoms, 49 k-points, 3 steps) and 60 s (30 atoms, 28 k-points, 5 steps) on 4 vCPUs.", "r²SCAN relaxation in a fixed cell, 3 runs (cell with vacuum): from 7 s (20 atoms, 49 k-points, 3 steps) to 67 s (70 atoms, 16 k-points, 4 steps) on 16 vCPUs (Intel Xeon), summing to 1.7 min.", "r²SCAN relaxation in a fixed cell (50 atoms, 16 k-points, cell with vacuum, 6 steps): 5 s on one H100 GPU.", "r²SCAN single point, 9 runs: from 4 s (5 atoms, 384 k-points) to 91 s (50 atoms, 16 k-points, cell with vacuum) on 4 vCPUs, summing to 4.6 min.", "r²SCAN single point, 3 runs (cell with vacuum): from 15 s (40 atoms, 32 k-points) to 51 s (70 atoms, 16 k-points) on 16 vCPUs, summing to 84 s.", "r²SCAN single point with band energies, 3 runs (cell with vacuum): from 5 s (20 atoms, 64 k-points, bands at 19 k-points) to 1.7 min (70 atoms, 16 k-points, bands at 20 k-points) on 16 vCPUs, summing to 2.5 min.", "r²SCAN single point with band energies, 2 runs (5 atoms, bands at 1 k-point): 4 s (243 k-points) and 5 s (320 k-points) on 4 vCPUs (Intel Xeon).", "HSE06 single point, 4 runs: from 7 s (5 atoms, 243 k-points) to 2.1 min (50 atoms, 9 k-points, cell with vacuum) on 16 vCPUs (Intel Xeon), summing to 4.1 min.", "Together these used 4.3 vCPU-hours and 5 s of an H100.", "These runs were for 3 cuts of its faces together."]}}